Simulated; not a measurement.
{"formula": "Mn2FeSbO6", "space_group": "P2_1/c", "property": "shifts of the vibrations at Γ with pressure", "method": {"name": "harmonic modes at Γ, from force constants by displacements in r²SCAN+U, in cells with 2% less and more volume, with the shape and atoms relaxed, in the same magnetic order", "program": "The DFT code, with our own scripts for the modes and their slopes", "known_error": "We haven't tested a magnet's slopes against measurement, but in 14 insulators without moments, half of 62 measured slopes, all under 10 cm⁻¹ per GPa, were met within 0.4."}, "notes": ["A Grüneisen parameter is −d ln ν/d ln V, and a slope is that times the frequency over the bulk modulus, both at zero pressure and 0 K.", "Under 50 cm⁻¹ neither a Grüneisen parameter nor a slope counts as a value, since a small error in the forces can change them much.", "In our tests, two codes' Grüneisen parameters differed by up to 0.15 for lines above 170 cm⁻¹, and mostly by up to 0.4 for those from 90 to 150, and none under 90 was compared. For a line near 90 cm⁻¹ that pressure softens fast, they were −5.9 and −4.4.", "Polar modes are taken at their transverse frequencies.", "The magnetic order lowers the symmetry, and so splits some lines. Their means are given.", "The cell's angles change too, so the axes' changes needn't add up to the volume's.", "The values leave out spin–orbit coupling.", "The remaining notes are on the crystal's structure and ground state.", "A real form can lie above another if it is made at high pressure or temperature. DFT can also misrank two forms, as r²SCAN puts rutile above anatase, and hcp Co above bcc.", "In our tests on oxides, the gap in r²SCAN with a U missed measured ones by 0.5 eV on average, and was about as often too wide as too narrow.", "r²SCAN+U can choose the wrong magnetic order, or give one to a crystal that really has none."], "caution": "The crystal's structure or ground state is in some doubt; see the notes after the results.", "values": {"highest_mode_slope_cm-1_per_GPa": 4.8, "highest_mode_gruneisen_parameter": 1.27, "least_gruneisen_parameter_of_modes_from_50_cm-1": 0.34, "modes": [{"frequency_cm-1": 46, "symmetry": "Bu", "allowed_in": "infrared", "gruneisen_parameter": null, "slope_cm-1_per_GPa": null, "kinetic_energy_and_motion": "O 59%, Mn 21%, Sb 18%"}, {"frequency_cm-1": 94, "symmetry": "Au", "allowed_in": "infrared", "gruneisen_parameter": 0.4, "slope_cm-1_per_GPa": 0.2, "kinetic_energy_and_motion": "Sb 37%, Mn 33%, O 29%"}, {"frequency_cm-1": 123, "symmetry": "Au", "allowed_in": "infrared", "gruneisen_parameter": 1.6, "slope_cm-1_per_GPa": 1.1, "kinetic_energy_and_motion": "Mn 44%, Fe 29%, O 26%"}, {"frequency_cm-1": 127, "symmetry": "Ag", "allowed_in": "Raman", "gruneisen_parameter": 3.0, "slope_cm-1_per_GPa": 2.1, "kinetic_energy_and_motion": "Mn 70%, O 30%"}, {"frequency_cm-1": 132, "symmetry": "Ag", "allowed_in": "Raman", "gruneisen_parameter": 3.0, "slope_cm-1_per_GPa": 2.1, "kinetic_energy_and_motion": "Mn 74%, O 26%"}, {"frequency_cm-1": 134, "symmetry": "Bu", "allowed_in": "infrared", "gruneisen_parameter": 2.4, "slope_cm-1_per_GPa": 1.7, "kinetic_energy_and_motion": "Mn 70%"}, {"frequency_cm-1": 151, "symmetry": "Au", "allowed_in": "infrared", "gruneisen_parameter": 2.2, "slope_cm-1_per_GPa": 1.8, "kinetic_energy_and_motion": "Mn 75%"}, {"frequency_cm-1": 156, "symmetry": "Bg", "allowed_in": "Raman", "gruneisen_parameter": 1.4, "slope_cm-1_per_GPa": 1.2, "kinetic_energy_and_motion": "Mn 78%, O 22%"}, {"frequency_cm-1": 158, "symmetry": "Bu", "allowed_in": "infrared", "gruneisen_parameter": 1.1, "slope_cm-1_per_GPa": 1.0, "kinetic_energy_and_motion": "Sb 38%, Fe 31%, Mn 23%"}, {"frequency_cm-1": 162, "symmetry": "Au", "allowed_in": "infrared", "gruneisen_parameter": 0.8, "slope_cm-1_per_GPa": 0.7, "kinetic_energy_and_motion": "Sb 48%, Fe 41%"}, {"frequency_cm-1": 170, "symmetry": "Ag", "allowed_in": "Raman", "gruneisen_parameter": 1.85, "slope_cm-1_per_GPa": 1.7, "kinetic_energy_and_motion": "Mn 69%, O 31%"}, {"frequency_cm-1": 174, "symmetry": "Bg", "allowed_in": "Raman", "gruneisen_parameter": 1.46, "slope_cm-1_per_GPa": 1.4, "kinetic_energy_and_motion": "Mn 61%, O 39%"}, {"frequency_cm-1": 184, "symmetry": "Bu", "allowed_in": "infrared", "gruneisen_parameter": 1.52, "slope_cm-1_per_GPa": 1.5, "kinetic_energy_and_motion": "Mn 50%, O 28%"}, {"frequency_cm-1": 195, "symmetry": "Au", "allowed_in": "infrared", "gruneisen_parameter": 1.93, "slope_cm-1_per_GPa": 2.0, "kinetic_energy_and_motion": "Mn 52%, Sb 20%, O 15%"}, {"frequency_cm-1": 200, "symmetry": "Au", "allowed_in": "infrared", "gruneisen_parameter": 0.34, "slope_cm-1_per_GPa": 0.4, "kinetic_energy_and_motion": "O 54%, Fe 26%, Sb 17%"}, {"frequency_cm-1": 206, "symmetry": "Bg", "allowed_in": "Raman", "gruneisen_parameter": 1.78, "slope_cm-1_per_GPa": 2.0, "kinetic_energy_and_motion": "Mn 71%, O 29%"}, {"frequency_cm-1": 210, "symmetry": "Bu", "allowed_in": "infrared", "gruneisen_parameter": 2.69, "slope_cm-1_per_GPa": 3.0, "kinetic_energy_and_motion": "Fe 65%, O 16%"}, {"frequency_cm-1": 210, "symmetry": "Bg", "allowed_in": "Raman", "gruneisen_parameter": 1.29, "slope_cm-1_per_GPa": 1.5, "kinetic_energy_and_motion": "Mn 65%, O 35%"}, {"frequency_cm-1": 217, "symmetry": "Au", "allowed_in": "infrared", "gruneisen_parameter": 2.26, "slope_cm-1_per_GPa": 2.6, "kinetic_energy_and_motion": "Fe 31%, O 31%, Sb 24%"}, {"frequency_cm-1": 245, "symmetry": "Bu", "allowed_in": "infrared", "gruneisen_parameter": 0.85, "slope_cm-1_per_GPa": 1.1, "kinetic_energy_and_motion": "Fe 43%, O 40%"}, {"frequency_cm-1": 255, "symmetry": "Ag", "allowed_in": "Raman", "gruneisen_parameter": 1.35, "slope_cm-1_per_GPa": 1.9, "kinetic_energy_and_motion": "Mn 54%, O 46%"}, {"frequency_cm-1": 265, "symmetry": "Bg", "allowed_in": "Raman", "gruneisen_parameter": 1.5, "slope_cm-1_per_GPa": 2.1, "kinetic_energy_and_motion": "O 93%"}, {"frequency_cm-1": 268, "symmetry": "Bu", "allowed_in": "infrared", "gruneisen_parameter": 1.35, "slope_cm-1_per_GPa": 1.9, "kinetic_energy_and_motion": "Fe 33%, O 24%, Sb 24%"}, {"frequency_cm-1": 269, "symmetry": "Ag", "allowed_in": "Raman", "gruneisen_parameter": 1.48, "slope_cm-1_per_GPa": 2.1, "kinetic_energy_and_motion": "O 78%, Mn 22%"}, {"frequency_cm-1": 271, "symmetry": "Au", "allowed_in": "infrared", "gruneisen_parameter": 1.34, "slope_cm-1_per_GPa": 2.0, "kinetic_energy_and_motion": "O 70%, Fe 17%"}, {"frequency_cm-1": 284, "symmetry": "Au", "allowed_in": "infrared", "gruneisen_parameter": 1.58, "slope_cm-1_per_GPa": 2.4, "kinetic_energy_and_motion": "Fe 56%, O 33%"}, {"frequency_cm-1": 297, "symmetry": "Bu", "allowed_in": "infrared", "gruneisen_parameter": 0.93, "slope_cm-1_per_GPa": 1.5, "kinetic_energy_and_motion": "Sb 34%, O 29%, Fe 27%"}, {"frequency_cm-1": 311, "symmetry": "Ag", "allowed_in": "Raman", "gruneisen_parameter": 0.79, "slope_cm-1_per_GPa": 1.3, "kinetic_energy_and_motion": "O 95%"}, {"frequency_cm-1": 316, "symmetry": "Au", "allowed_in": "infrared", "gruneisen_parameter": 1.22, "slope_cm-1_per_GPa": 2.1, "kinetic_energy_and_motion": "O 34%, Sb 27%, Fe 22%"}, {"frequency_cm-1": 324, "symmetry": "Bu", "allowed_in": "infrared", "gruneisen_parameter": 1.5, "slope_cm-1_per_GPa": 2.6, "kinetic_energy_and_motion": "O 35%, Mn 26%, Fe 20%"}, {"frequency_cm-1": 332, "symmetry": "Bg", "allowed_in": "Raman", "gruneisen_parameter": 1.86, "slope_cm-1_per_GPa": 3.3, "kinetic_energy_and_motion": "O 92%"}, {"frequency_cm-1": 336, "symmetry": "Au", "allowed_in": "infrared", "gruneisen_parameter": 1.36, "slope_cm-1_per_GPa": 2.5, "kinetic_energy_and_motion": "O 31%, Sb 29%, Fe 23%"}, {"frequency_cm-1": 380, "symmetry": "Au", "allowed_in": "infrared", "gruneisen_parameter": 1.88, "slope_cm-1_per_GPa": 3.9, "kinetic_energy_and_motion": "O 87%"}, {"frequency_cm-1": 381, "symmetry": "Bu", "allowed_in": "infrared", "gruneisen_parameter": 1.21, "slope_cm-1_per_GPa": 2.5, "kinetic_energy_and_motion": "O 69%, Sb 17%"}, {"frequency_cm-1": 391, "symmetry": "Bu", "allowed_in": "infrared", "gruneisen_parameter": 1.69, "slope_cm-1_per_GPa": 3.6, "kinetic_energy_and_motion": "O 74%, Sb 15%"}, {"frequency_cm-1": 400, "symmetry": "Bg", "allowed_in": "Raman", "gruneisen_parameter": 1.11, "slope_cm-1_per_GPa": 2.4, "kinetic_energy_and_motion": "O 96%"}, {"frequency_cm-1": 416, "symmetry": "Ag", "allowed_in": "Raman", "gruneisen_parameter": 1.72, "slope_cm-1_per_GPa": 3.9, "kinetic_energy_and_motion": "O 97%"}, {"frequency_cm-1": 427, "symmetry": "Bu", "allowed_in": "infrared", "gruneisen_parameter": 1.41, "slope_cm-1_per_GPa": 3.2, "kinetic_energy_and_motion": "O 77%"}, {"frequency_cm-1": 441, "symmetry": "Au", "allowed_in": "infrared", "gruneisen_parameter": 1.34, "slope_cm-1_per_GPa": 3.2, "kinetic_energy_and_motion": "O 81%"}, {"frequency_cm-1": 443, "symmetry": "Ag", "allowed_in": "Raman", "gruneisen_parameter": 1.47, "slope_cm-1_per_GPa": 3.5, "kinetic_energy_and_motion": "O 99%"}, {"frequency_cm-1": 459, "symmetry": "Ag", "allowed_in": "Raman", "gruneisen_parameter": 1.31, "slope_cm-1_per_GPa": 3.2, "kinetic_energy_and_motion": "O 99%"}, {"frequency_cm-1": 466, "symmetry": "Bg", "allowed_in": "Raman", "gruneisen_parameter": 1.45, "slope_cm-1_per_GPa": 3.6, "kinetic_energy_and_motion": "O 97%"}, {"frequency_cm-1": 468, "symmetry": "Bu", "allowed_in": "infrared", "gruneisen_parameter": 1.37, "slope_cm-1_per_GPa": 3.5, "kinetic_energy_and_motion": "O 96%"}, {"frequency_cm-1": 486, "symmetry": "Bg", "allowed_in": "Raman", "gruneisen_parameter": 1.43, "slope_cm-1_per_GPa": 3.7, "kinetic_energy_and_motion": "O 99%"}, {"frequency_cm-1": 520, "symmetry": "Au", "allowed_in": "infrared", "gruneisen_parameter": 1.27, "slope_cm-1_per_GPa": 3.5, "kinetic_energy_and_motion": "O 89%"}, {"frequency_cm-1": 521, "symmetry": "Ag", "allowed_in": "Raman", "gruneisen_parameter": 1.67, "slope_cm-1_per_GPa": 4.7, "kinetic_energy_and_motion": "O 100%; stretches Sb–O"}, {"frequency_cm-1": 549, "symmetry": "Ag", "allowed_in": "Raman", "gruneisen_parameter": 1.6, "slope_cm-1_per_GPa": 4.7, "kinetic_energy_and_motion": "O 100%; stretches Sb–O"}, {"frequency_cm-1": 550, "symmetry": "Bg", "allowed_in": "Raman", "gruneisen_parameter": 1.44, "slope_cm-1_per_GPa": 4.3, "kinetic_energy_and_motion": "O 100%; stretches Sb–O"}, {"frequency_cm-1": 569, "symmetry": "Au", "allowed_in": "infrared", "gruneisen_parameter": 1.59, "slope_cm-1_per_GPa": 4.9, "kinetic_energy_and_motion": "O 88%; stretches Sb–O"}, {"frequency_cm-1": 582, "symmetry": "Bu", "allowed_in": "infrared", "gruneisen_parameter": 1.64, "slope_cm-1_per_GPa": 5.1, "kinetic_energy_and_motion": "O 95%; stretches Sb–O"}, {"frequency_cm-1": 597, "symmetry": "Bu", "allowed_in": "infrared", "gruneisen_parameter": 1.62, "slope_cm-1_per_GPa": 5.2, "kinetic_energy_and_motion": "O 93%; stretches Sb–O"}, {"frequency_cm-1": 606, "symmetry": "Au", "allowed_in": "infrared", "gruneisen_parameter": 1.56, "slope_cm-1_per_GPa": 5.1, "kinetic_energy_and_motion": "O 94%; stretches Sb–O and Fe–O"}, {"frequency_cm-1": 631, "symmetry": "Au", "allowed_in": "infrared", "gruneisen_parameter": 1.5, "slope_cm-1_per_GPa": 5.1, "kinetic_energy_and_motion": "O 94%; stretches Sb–O"}, {"frequency_cm-1": 642, "symmetry": "Bg", "allowed_in": "Raman", "gruneisen_parameter": 1.4, "slope_cm-1_per_GPa": 4.8, "kinetic_energy_and_motion": "O 98%; stretches Sb–O and Fe–O"}, {"frequency_cm-1": 644, "symmetry": "Bu", "allowed_in": "infrared", "gruneisen_parameter": 1.45, "slope_cm-1_per_GPa": 5.0, "kinetic_energy_and_motion": "O 95%; stretches Sb–O and Fe–O"}, {"frequency_cm-1": 707, "symmetry": "Bg", "allowed_in": "Raman", "gruneisen_parameter": 1.21, "slope_cm-1_per_GPa": 4.6, "kinetic_energy_and_motion": "O 100%; stretches Sb–O and Fe–O"}, {"frequency_cm-1": 707, "symmetry": "Ag", "allowed_in": "Raman", "gruneisen_parameter": 1.27, "slope_cm-1_per_GPa": 4.8, "kinetic_energy_and_motion": "O 100%; stretches Sb–O and Fe–O"}], "bulk_modulus_GPa": 186, "percent_change_of_axes_for_1_percent_of_volume": {"a": 0.34, "b": 0.25, "c": 0.39}}, "structure": {"cell": {"a": 5.24, "b": 5.396, "c": 9.255, "beta": 124.11}, "sites": [["Mn", "4e", 0.2337, 0.0491, 0.7464], ["Fe", "2a", 0, 0, 0], ["Sb", "2d", 0.5, 0, 0.5], ["O", "4e", 0.128, 0.19, 0.4398], ["O", "4e", 0.2478, 0.6946, 0.4322], ["O", "4e", 0.3766, 0.0581, 0.2552]], "relaxed_in": "r²SCAN+U (U = 1.7 eV on Mn and 2.5 eV on Fe)", "starting_structure": "a calculated one from the Materials Project"}, "ground_state": {"method": "r²SCAN+U", "program": "dft", "energy_above_hull_meV_per_atom": 40, "magnetic_order": "antiferromagnetic"}, "notes_on_the_results": {"notes": ["A separate calculation of its harmonic spectrum, by frozen waves, found no imaginary mode at its own wavevectors.", "The remaining notes are on the crystal's structure and ground state.", "The crystal lies 40 meV per atom above another structure of this formula, one from the Materials Project in space group R3.", "In rougher runs, whose k-points may differ, another magnetic order lies only 2.6 meV per Mn or Fe atom above the one that is given, and has a gap in r²SCAN+U that is about 0.3 eV narrower."]}, "run_times": {"this_property": ["r²SCAN+U relaxation in a fixed cell, 9 runs (40 atoms, 96 k-points, spin-polarised): from 89 s (2 steps) to 2.3 min (4 steps) on 16 vCPUs (AMD EPYC), summing to 16 min.", "r²SCAN+U finite-difference Γ-point phonons with their ground state, 3 runs (40 atoms, 36 k-points, spin-polarised): 22 to 56 min each on 16 vCPUs, summing to 1.9 h.", "Together these used 34 vCPU-hours."]}}